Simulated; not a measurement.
{"formula": "La3AgGa3", "space_group": "C2/m", "property": "electric field gradients and quadrupole couplings", "method": {"name": "r²SCAN", "program": "dft", "known_error": "In our tests on 74 crystals, 83 quadrupole couplings of various elements lay typically 10% from the measured ones, and within 25% four times in five, though small ones can be far off."}, "notes": ["The gradients are for atoms at rest. Vzz is the tensor's principal value of largest size. A coupling is the size of eQVzz/h, for the isotope's tabulated quadrupole moment Q (Stone, IAEA, INDC(NDS)-0833, 2021). A site's number counts its element's sites in the structure's order.", "At La1, La2, La3 and Ag, a coarser mesh of k-points may change the gradient by up to a quarter, or by 0.04 × 10²¹ V/m² where it is small."], "structure": {"cell": {"a": 11.081, "b": 4.662, "c": 15.251, "beta": 110.85}, "sites": [["La", "4i", 0.0183, 0, 0.2716], ["La", "4i", 0.1795, 0, 0.5745], ["La", "4i", 0.3279, 0, 0.8844], ["Ag", "4i", 0.3679, 0, 0.1097], ["Ga", "4i", 0.0775, 0, 0.9562], ["Ga", "4i", 0.3119, 0, 0.2753], ["Ga", "4i", 0.4727, 0, 0.5764]], "relaxed_in": "r²SCAN", "starting_structure": "a calculated one from the Alexandria database"}, "values": {"sites": {"La1": {"Vzz_1e21_V_per_m2": -5.84, "asymmetry": 0.57, "isotope": "139La", "quadrupole_coupling_size_MHz": 29.1, "highest_NQR_line_MHz": 6.02}, "La2": {"Vzz_1e21_V_per_m2": 5.77, "asymmetry": 0.29, "isotope": "139La", "quadrupole_coupling_size_MHz": 28.8, "highest_NQR_line_MHz": 6.11}, "La3": {"Vzz_1e21_V_per_m2": 8.12, "asymmetry": 0.47, "isotope": "139La", "quadrupole_coupling_size_MHz": 40.5, "highest_NQR_line_MHz": 8.48}, "Ag": {"Vzz_1e21_V_per_m2": 9.68, "asymmetry": 0.32}, "Ga1": {"Vzz_1e21_V_per_m2": 4.03, "asymmetry": 0.32, "Vzz_axis": "at 73° to its shortest bond (to Ga)", "isotope": "69Ga", "quadrupole_coupling_size_MHz": 16.7, "highest_NQR_line_MHz": 8.47}, "Ga2": {"Vzz_1e21_V_per_m2": -3.12, "asymmetry": 0.37, "Vzz_axis": "along b", "isotope": "69Ga", "quadrupole_coupling_size_MHz": 12.9, "highest_NQR_line_MHz": 6.59}, "Ga3": {"Vzz_1e21_V_per_m2": -2.66, "asymmetry": 0.68, "Vzz_axis": "along b", "isotope": "69Ga", "quadrupole_coupling_size_MHz": 11.0, "highest_NQR_line_MHz": 5.92}}}, "ground_state": {"method": "r²SCAN", "program": "dft", "energy_above_hull_meV_per_atom": 23, "magnetic_order": "none"}, "notes_on_the_results": {"notes": ["By Löwdin's projections, Ga1's p orbital along the axis of Vzz holds 0.82 electrons, and the two across it 0.85 each on average; Ga2's p orbital along the axis of Vzz holds 0.87 electrons, and the two across it 0.81 each on average; Ga3's p orbital along the axis of Vzz holds 0.86 electrons, and the two across it 0.77 each on average. These counts move charge from anions to cations, so they compare only between sites with like neighbours, and to about 0.03 electron. In our tests an imbalance of under 0.2 electron followed the gradient poorly."]}, "run_times": {"this_property": ["r²SCAN single point with electric field gradients, 2 runs (14 atoms): 22 s (288 k-points) and 39 s (540 k-points) on 16 vCPUs (AMD EPYC).", "r²SCAN single point (14 atoms, 288 k-points): 48 s on 16 vCPUs (Intel Xeon).", "Together these used 29 vCPU-minutes."]}}